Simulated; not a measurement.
{"film": "organosilicate glass (SiCOH) with two methyl groups to three Si", "guest": "In", "method": "Plane-wave PAW DFT in our DFT code, at Γ, in fixed periodic cells with one added atom of the guest. Many starts were proposed by a learned potential, and r²SCAN found every structure here, with a cutoff of 330 eV, coarse grids and a held total spin. Energies are single points at those structures, with a free spin and the program's search for lower electronic states, in r²SCAN, r²SCAN+rVV10 and PBEsol at 570 eV, and in HSE06 and DD-PBE0 at 510 eV. (The cutoffs are smooth, and the program's warnings quote their upper ends, 10% higher.) Another method may prefer another site, spin or path than r²SCAN's. DD-PBE0 is PBE0 with 1/ε∞ of exact exchange, here 0.48. A full shell with a wide gap was tested for a magnetic state only in r²SCAN. There is no spin–orbit coupling, and no thermal or zero-point term. A cell's highest filled and lowest empty Kohn–Sham levels are given where they lie at the guest, shifted for its images, which can put them outside the gap.", "cells": "The film is modelled by 5 periodic cells, with no surface, which were chosen from 12 for a low energy and a wide gap. Each was built from chosen groups, with no dangling bond, by Wooten, Winer and Weaire's bond switching on our own rough springs, at a chosen 1.45 g/cm³, so its chemistry is assumed, and a deposited film has more defects. The learned potential PET-MAD-S 1.6 then relaxed each, with or without a brief anneal, and kept whichever of 50 or more local disturbances lowered it, and r²SCAN+rVV10 relaxed it to zero stress. This record uses 4 of them.", "check_against_measurements": "We found no measured energy of solution or charge level to check these against. Ten ions' bonds in silica, two silicate glasses and As₂Se₃ were a mean of 3.7% from those in X-ray absorption, and mostly too long, which missed our mark of 3%. The measured ions have compensating charges nearby, which these lack, and six are in a glass of another composition.", "known_errors": "Cells scatter by a median 0.14 eV, and in 10 trials another seed's first search moved the stablest energy by a mean of 0.15 eV (each about 6% of a typical one), and at worst by 0.65 eV. In cells four times as large, 9 energies at charge +1 moved by a mean of 0.02 eV (about 1%), 16 at +2 by 0.10 eV (2%), and 10 at higher charges by 0.25 eV (5%), and at worst by 0.53 eV. About a tenth of charged sites have a potential that is centred away from the guest, and can be further off. VASP's r²SCAN, at the same structures, differed from 21 energies of solution by a mean of 0.04 eV (1.5%). A search twice as hard found a site over 0.1 eV lower for 16 of 81 charges, and ended that much higher for 3. Real films have rarer and deeper sites, and other defects, than a few small cells do, and their density may differ.", "film_alone": {"atoms_in_a_cell": {"Si": 27, "C": 18, "O": 45, "H": 54}, "density_g_per_cm3": 1.6, "r²SCAN_permittivity_at_Γ_as_a_median_of_three_cells": {"static": 3.08, "optical": 2.09}, "gap_at_Γ_eV": {"r²SCAN": 6.3, "r²SCAN+rVV10": 6.16, "PBEsol": 5.66, "HSE06": 7.13, "DD-PBE0": 9.95}}, "definitions": "An energy of solution is that of moving one atom from its own crystal (tetragonal In, relaxed in each semilocal method on a dense mesh), or from the vacuum, to the lowest site found in a cell. Any electrons go to or from the middle of that method's gap. A real contact sets another Fermi level, and each eV higher adds the charge × 1 eV, so a negative energy needn't mean that the metal dissolves. A charge is the whole cell's, and needn't be the guest's oxidation state. Its images are corrected by Kumagai and Oba's scheme. Charges from 0 to +2 were tried. A learned potential relaxed over 100 starts in a cell, in its voids and its bonds, and at each charge r²SCAN relaxed the lowest few and some others. The guest replaces no atom, so a slow reaction with the film could end lower. A charge has values only if r²SCAN leaves no loose electron, hole or spin in the film in at least half of the cells, though the film's own bonds may take up or give a pair of electrons. A level under 0 or over the gap lies in a band. Two of the film's atoms count as bonded up to 0.33 Å over their covalent radii's sum, unless both are Si, Ge, B or P and they share two or more N, O or C neighbours. A bond is listed as broken or made only if their distance also changes by over 0.5 Å, and a metal's contacts with metals, Si or Ge aren't listed.", "stablest_charge_at_mid-gap": {"r²SCAN": "+1", "r²SCAN+rVV10": "+1", "PBEsol": "+1", "HSE06": "+1", "DD-PBE0": "+1"}, "its_mean_energy_of_solution_eV": {"from_its_crystal": {"r²SCAN": 0.83, "r²SCAN+rVV10": 0.69, "PBEsol": 0.97}, "from_the_free_atom": {"r²SCAN": -1.56, "r²SCAN+rVV10": -1.96, "PBEsol": -1.75, "HSE06": -1.6, "DD-PBE0": -1.86}}, "references'_moments_μB": {"the_free_atom": 1.0}, "mean_charge_levels_over_the_valence_edge_eV": {"r²SCAN": {"+2/+1": -0.49, "+1/0": 4.49}, "r²SCAN+rVV10": {"+2/+1": -0.46, "+1/0": 4.51}, "PBEsol": {"+2/+1": -0.69, "+1/0": 4.31}, "HSE06": {"+2/+1": 0.02, "+1/0": 5.17}, "DD-PBE0": {"+2/+1": 1.81, "+1/0": 6.85}}, "methods_agree_on": {"the_stablest_charge": true, "the_sign_from_its_crystal": true, "the_sign_from_the_free_atom": true}, "by_charge": {"0": {"mean_from_its_crystal_eV": {"r²SCAN": 2.17, "r²SCAN+rVV10": 2.12, "PBEsol": 2.45}, "mean_from_the_free_atom_eV": {"r²SCAN": -0.23, "r²SCAN+rVV10": -0.53, "PBEsol": -0.27, "HSE06": 0.01, "DD-PBE0": 0.02}, "r²SCAN_lowest_sites": {"cell 1": {"from_its_crystal_eV": 2.26, "film's_bonds_changed": "none", "neighbours_Å": "none (the nearest is H at 2.80)", "guest's_Bader_charge_e": 0.17, "cell's_moment_μB": 1.0, "guest's_Hirshfeld_moment_μB": 0.63, "atoms_within_3.6_Å_of_the_guest_xyz": "H -2.39 -1.02 -1.06; O 0.37 2.83 0.62; H 1.38 -1.92 -1.77; H 1.94 -1.98 1.31; O 3.07 0.23 -0.23; H -2.40 0.06 2.16; H 0.77 0.86 3.08; H -3.13 -1.28 0.52; C -2.96 -1.73 -0.45; H -2.19 2.22 -1.50; H -0.61 2.79 -2.02; H -2.36 -2.63 -0.32"}, "cell 2": {"from_its_crystal_eV": 2.08, "film's_bonds_changed": "none", "neighbours_Å": "none (the nearest is H at 2.96)", "guest's_Bader_charge_e": 0.16, "cell's_moment_μB": 1.0, "guest's_Hirshfeld_moment_μB": 0.68, "highest_filled_level": {"over_the_film's_valence_edge_eV": 5.22, "share_on_the_guest": 0.59}, "lowest_empty_level": {"over_the_film's_valence_edge_eV": 6.33, "share_on_the_guest": 0.5}, "atoms_within_3.6_Å_of_the_guest_xyz": "H -1.48 -1.43 -2.13; O 0.79 0.64 2.83; O -1.83 2.41 -0.03; H 0.11 -1.99 -2.64; O 2.04 -1.50 2.13; H -1.17 -3.20 0.59; C -0.88 -1.72 -3.00; O -0.43 2.80 2.18"}, "cell 3": {"from_its_crystal_eV": 2.18, "film's_bonds_changed": "none", "neighbours_Å": "none (the nearest is O at 2.82)", "guest's_Bader_charge_e": 0.15, "cell's_moment_μB": 1.0, "guest's_Hirshfeld_moment_μB": 0.66, "highest_filled_level": {"over_the_film's_valence_edge_eV": 4.83, "share_on_the_guest": 0.53}, "lowest_empty_level": {"over_the_film's_valence_edge_eV": 5.6, "share_on_the_guest": 0.51}, "atoms_within_3.6_Å_of_the_guest_xyz": "O -0.16 2.76 -0.58; H 1.67 1.98 1.61; O -1.11 -0.98 -2.88; H 3.23 0.08 -0.27; H 1.70 -2.75 0.82; H -3.04 -1.02 0.95; H 1.65 -1.98 -2.17; O -1.01 1.61 -2.78; H 0.15 2.36 2.44; H 0.56 -3.14 -1.40; C 1.02 2.79 1.96"}, "cell 4": {"from_its_crystal_eV": 2.16, "film's_bonds_changed": "none", "neighbours_Å": "none (the nearest is H at 3.17)", "guest's_Bader_charge_e": 0.1, "cell's_moment_μB": 1.0, "guest's_Hirshfeld_moment_μB": 0.75, "highest_filled_level": {"over_the_film's_valence_edge_eV": 4.28, "share_on_the_guest": 0.62}, "lowest_empty_level": {"over_the_film's_valence_edge_eV": 4.94, "share_on_the_guest": 0.55}, "atoms_within_3.6_Å_of_the_guest_xyz": "H 0.22 0.46 3.13; H 3.02 -0.71 0.76; H 2.80 0.96 1.35; H -3.22 -0.03 -0.74; H 0.88 2.53 -2.20; H 2.83 -0.64 -1.93"}}}, "+1": {"mean_from_its_crystal_eV": {"r²SCAN": 0.83, "r²SCAN+rVV10": 0.69, "PBEsol": 0.97}, "mean_from_the_free_atom_eV": {"r²SCAN": -1.56, "r²SCAN+rVV10": -1.96, "PBEsol": -1.75, "HSE06": -1.6, "DD-PBE0": -1.86}, "r²SCAN_lowest_sites": {"cell 1": {"from_its_crystal_eV": 0.86, "charge_correction_in_that_eV": 0.5, "film's_bonds_changed": "none", "neighbours_Å": "O 2.63", "guest's_Bader_charge_e": 0.9, "cell's_moment_μB": 0, "highest_filled_level": {"over_the_film's_valence_edge_eV": -0.58, "share_on_the_guest": 0.52}, "lowest_empty_level": {"over_the_film's_valence_edge_eV": 4.71, "share_on_the_guest": 0.52}, "atoms_within_3.6_Å_of_the_guest_xyz": "O -1.56 -1.28 -1.69; H -0.19 1.59 2.20; O 0.93 -1.51 -2.24; O 2.56 0.28 -1.38; H 2.64 0.14 1.39; O -2.22 2.02 -0.54; O 0.14 3.04 -0.63; H 1.66 0.49 2.82; O 0.15 -1.82 2.83; O -3.37 -0.28 -0.14; C 2.39 -0.19 2.40; Si -0.55 -1.81 -2.88; O 1.85 -2.71 1.05; Si -3.02 -1.63 -0.98; Si 1.73 -1.92 2.49"}, "cell 2": {"from_its_crystal_eV": 0.79, "charge_correction_in_that_eV": 0.49, "film's_bonds_changed": "none", "neighbours_Å": "O 2.62", "guest's_Bader_charge_e": 0.91, "cell's_moment_μB": 0, "lowest_empty_level": {"over_the_film's_valence_edge_eV": 4.02, "share_on_the_guest": 0.59}, "atoms_within_3.6_Å_of_the_guest_xyz": "O -0.35 -0.40 2.57; H 0.51 2.66 0.44; O 2.50 -1.62 0.32; O -1.61 1.71 2.01; O -3.00 1.37 -0.16; O 0.77 -2.63 2.01; C 1.19 3.07 1.20; H 1.00 2.58 2.16; H 2.97 0.47 1.87; Si -1.55 0.56 3.15"}, "cell 3": {"from_its_crystal_eV": 0.89, "charge_correction_in_that_eV": 0.5, "film's_bonds_changed": "none", "neighbours_Å": "none (the nearest is O at 2.71)", "guest's_Bader_charge_e": 0.91, "cell's_moment_μB": 0, "highest_filled_level": {"over_the_film's_valence_edge_eV": -0.74, "share_on_the_guest": 0.52}, "lowest_empty_level": {"over_the_film's_valence_edge_eV": 4.52, "share_on_the_guest": 0.52}, "atoms_within_3.6_Å_of_the_guest_xyz": "O 0.19 -1.28 2.38; H 0.33 1.61 -2.32; O -2.52 0.49 -1.45; O 0.71 -2.87 0.47; O -1.53 2.38 1.02; O 2.21 2.09 0.08; H 2.68 -0.70 1.47; O 2.83 0.16 -1.53; O -1.42 0.66 2.92; H -2.93 -0.62 1.49; H -2.72 -1.97 0.36; C -0.46 1.60 -3.07; Si 3.37 0.98 -0.22; Si 0.42 -2.89 2.07"}, "cell 4": {"from_its_crystal_eV": 0.8, "charge_correction_in_that_eV": 0.5, "film's_bonds_changed": "none", "neighbours_Å": "none (the nearest is O at 2.73)", "guest's_Bader_charge_e": 0.91, "cell's_moment_μB": 0, "highest_filled_level": {"over_the_film's_valence_edge_eV": -0.75, "share_on_the_guest": 0.53}, "lowest_empty_level": {"over_the_film's_valence_edge_eV": 4.24, "share_on_the_guest": 0.51}, "atoms_within_3.6_Å_of_the_guest_xyz": "O 0.28 -0.34 -2.70; O 1.75 1.50 1.64; O -1.36 2.55 0.18; O -1.28 -2.08 -1.61; O -1.11 -2.68 0.89; H -3.00 -0.05 0.67; H 2.96 -1.14 0.40; Si -0.61 -1.68 -3.05; O 0.60 3.23 -1.34"}}}, "+2": {"mean_from_its_crystal_eV": {"r²SCAN": 4.48, "r²SCAN+rVV10": 4.22, "PBEsol": 4.49}, "mean_from_the_free_atom_eV": {"r²SCAN": 2.08, "r²SCAN+rVV10": 1.58, "PBEsol": 1.77, "HSE06": 1.95, "DD-PBE0": 1.31}, "r²SCAN_lowest_sites": {"cell 1": {"from_its_crystal_eV": 4.44, "charge_correction_in_that_eV": 2.0, "film's_bonds_changed": "none", "neighbours_Å": "O 2.29, O 2.34, O 2.40, O 2.42", "guest's_Bader_charge_e": 1.42, "cell's_moment_μB": 1.0, "guest's_Hirshfeld_moment_μB": 0.54, "highest_filled_level": {"over_the_film's_valence_edge_eV": -0.92, "share_on_the_guest": 0.44}, "lowest_empty_level": {"over_the_film's_valence_edge_eV": 0.14, "share_on_the_guest": 0.48}, "atoms_within_3.6_Å_of_the_guest_xyz": "O -0.72 -0.95 1.95; O 1.53 -1.40 1.07; O -0.73 -2.03 -1.06; O -1.75 0.16 -1.67; H -0.63 2.25 0.90; H 1.09 2.25 0.26; C 0.41 2.57 1.05; Si 0.40 -2.19 2.00; Si -1.31 -1.27 -2.42; H 0.78 2.25 2.03; H 3.09 0.77 -0.47; O -0.84 2.55 -2.08; O -0.07 -0.91 -3.38; Si -2.21 -0.56 2.65; Si 3.16 -1.42 0.62; O -3.21 -0.55 1.39; Si -2.13 1.64 -2.30; O -0.19 -3.39 1.10"}, "cell 2": {"from_its_crystal_eV": 4.55, "charge_correction_in_that_eV": 2.0, "film's_bonds_changed": "none", "neighbours_Å": "O 2.31, O 2.33, O 2.36, O 2.45, O 2.53, O 2.61", "guest's_Bader_charge_e": 1.47, "cell's_moment_μB": 1.0, "guest's_Hirshfeld_moment_μB": 0.53, "highest_filled_level": {"over_the_film's_valence_edge_eV": -0.4, "share_on_the_guest": 0.48}, "lowest_empty_level": {"over_the_film's_valence_edge_eV": 0.63, "share_on_the_guest": 0.5}, "atoms_within_3.6_Å_of_the_guest_xyz": "O -2.07 0.96 -0.32; O 1.35 1.07 -1.58; O -0.51 1.82 1.42; O -0.38 -0.55 -2.36; O -0.91 -1.21 2.03; O 2.42 0.68 0.68; Si -2.16 1.72 1.17; O 0.74 -2.82 0.82; Si 0.96 0.20 -2.93; Si 0.47 -2.12 2.26; O 1.65 -1.03 2.49; Si 2.74 1.48 -0.73; O -0.94 -2.83 -1.22; Si -1.48 -1.81 -2.37; Si 2.46 0.36 2.30; O -2.83 -1.10 -1.80; Si 0.48 -3.45 -0.67; Si -3.37 0.26 -1.13; O -2.78 0.63 2.19"}, "cell 3": {"from_its_crystal_eV": 4.56, "charge_correction_in_that_eV": 2.01, "film's_bonds_changed": "none", "neighbours_Å": "O 2.29, O 2.34, O 2.39, O 2.43", "guest's_Bader_charge_e": 1.48, "cell's_moment_μB": 1.0, "guest's_Hirshfeld_moment_μB": 0.62, "highest_filled_level": {"over_the_film's_valence_edge_eV": -1.66, "share_on_the_guest": 0.51}, "lowest_empty_level": {"over_the_film's_valence_edge_eV": -0.39, "share_on_the_guest": 0.55}, "atoms_within_3.6_Å_of_the_guest_xyz": "O -1.02 0.39 2.01; O -0.07 2.31 -0.36; O 2.07 1.19 0.00; O 0.41 -1.62 1.77; H 0.22 0.62 -2.63; O -2.59 -0.03 -1.49; Si -0.18 -0.67 2.98; Si 1.55 2.65 -0.64; O 2.75 -0.41 -1.85; O -2.38 2.21 0.78; Si 3.38 0.24 -0.49; Si -1.61 3.00 -0.41; C -0.60 0.68 -3.35; H -2.97 -1.27 1.30; Si -2.17 1.63 2.28; O 0.93 -3.42 -0.01"}, "cell 4": {"from_its_crystal_eV": 4.37, "charge_correction_in_that_eV": 1.95, "film's_bonds_changed": "none", "neighbours_Å": "O 2.23, O 2.34, O 2.36, O 2.53, O 2.53", "guest's_Bader_charge_e": 1.46, "cell's_moment_μB": 1.0, "guest's_Hirshfeld_moment_μB": 0.61, "highest_filled_level": {"over_the_film's_valence_edge_eV": -1.29, "share_on_the_guest": 0.53}, "lowest_empty_level": {"over_the_film's_valence_edge_eV": 0.03, "share_on_the_guest": 0.56}, "atoms_within_3.6_Å_of_the_guest_xyz": "O 0.13 0.21 2.21; O -1.65 -1.66 0.06; O 2.27 -0.63 0.02; O 0.63 -2.38 -0.57; O 1.76 1.79 -0.31; O -2.76 0.40 1.06; Si 2.18 -2.00 -0.91; Si -0.93 -2.83 -0.89; O 0.17 2.75 1.45; Si 3.08 0.85 0.01; Si -0.22 1.83 2.69; Si 1.02 3.21 0.13; H -0.90 2.95 -1.38; Si -3.11 -1.16 0.72; Si 0.20 -1.06 3.36"}}}}, "run_times": ["the guest's starting places, by geometry alone, 4 runs: 12 to 13 s each on 4 vCPUs (AMD EPYC).", "relaxations with a learned potential, and not DFT, 24 runs (145 atoms): 6 to 37 s each on one shared H100.", "relaxations at each charge, in r²SCAN at the searches' cutoff, in our DFT code, 4 runs (145 atoms): 1,111 to 2,226 s each on 8 vCPUs (AMD EPYC).", "single points in r²SCAN, then r²SCAN+rVV10, then PBEsol, with the search for lower states, in our DFT code, 16 runs (144 to 145 atoms): 49 to 288 s each on 8 vCPUs (AMD EPYC, Intel Xeon).", "single points in HSE06, then DD-PBE0, with the search for lower states, in our DFT code, 16 runs (144 to 145 atoms): 17 to 37 s each on one H200.", "relaxations of the film with the guest taken out, in r²SCAN at the searches' cutoff, in our DFT code, 4 runs (144 atoms): 195 to 324 s each on 4 vCPUs (AMD EPYC, Intel Xeon).", "the free atom in r²SCAN, in our DFT code (1 atoms): 252 s on 8 vCPUs (AMD EPYC).", "the free atom in r²SCAN+rVV10, in our DFT code (1 atoms): 210 s on 8 vCPUs (AMD EPYC).", "the free atom in PBEsol, in our DFT code (1 atoms): 164 s on 8 vCPUs (AMD EPYC).", "the free atom in HSE06, in our DFT code (1 atoms): 143 s on 8 vCPUs (AMD EPYC).", "the free atom in DD-PBE0, in our DFT code (1 atoms): 190 s on 8 vCPUs (AMD EPYC).", "the guest's own crystal, relaxed in r²SCAN, in our DFT code (1 atoms): 46 s on 8 vCPUs (AMD EPYC).", "the guest's own crystal, relaxed in r²SCAN+rVV10, in our DFT code (1 atoms): 32 s on 8 vCPUs (AMD EPYC).", "the guest's own crystal, relaxed in PBEsol, in our DFT code (1 atoms): 26 s on 8 vCPUs (AMD EPYC)."]}